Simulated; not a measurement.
{"formula": "Tl3U2VSe6", "space_group": "C2/m", "property": "orbital make-up of the electronic states", "method": {"name": "r²SCAN+rVV10, with Löwdin's projections of the states", "program": "our DFT code", "known_error": "In our tests on 61 crystals, our DFT code and VASP agreed within 0.05 eV on a centre and 1 point on a share nine times in ten, but another choice of orbitals often changes a share by 10 to 60% of itself, and typically moves a centre by 0.1 eV, or by 0.3 for an early metal's d and 0.7 for a metal's p."}, "notes": ["Our DFT code projects the states on free atoms' orbitals, made orthogonal by Löwdin's method, and our own script averages over energy, so counts and shares are approximate.", "A shell's centre is the mean energy of the middle 80% of its filled states, over all its element's atoms, and its marks are the means around their 10% and 90% points. Its count includes its share of the bonds, so a formally empty shell has one too.", "Energies are from the valence-band top, and states are counted down to −12 eV, or −17 for Tl 6s, Tl 6p, U 6d, V 3d and Se 4p. A shell may have gaps between its marks, so its centre is a mean and needn't be a level. Weight in a distant band can pull a mark far out, and the centre too.", "In reality the 5f states of U are much changed by spin–orbit coupling and by correlation, which are left out, so their figures are only a rough guide.", "The shares of the highest filled and the lowest empty state are means over any states that are degenerate with them. Those within 0.3 eV can differ, since a flatter band nearby can outweigh that state.", "The rest of the states lies in shells that aren't named, such as most elements' outer s, or in no orbital, as between the atoms. Most metals' empty p shells aren't projected on, so their neighbours' counts and shares take in part of that weight.", "The d shell of U is wide enough to take in part of the neighbours' states, so its weight in the filled states can be too high.", "These states are calculated without spin–orbit coupling, which would split Se 4p and Tl 6p.", "The remaining notes are on the crystal's structure and ground state.", "A partly filled 5f shell has several states in r²SCAN, and a calculation can end in one that is up to 0.1 eV per atom above the lowest, with another gap and another ranking of the magnetic orders.", "The ground state's moments on uranium are the spins alone, without the orbital moments that spin–orbit coupling brings. The real moments on uranium, and their order, may be quite different, or they may vanish.", "r²SCAN puts the filled 5f levels of uranium too high and the empty ones too low, so the real gap may be much wider than r²SCAN's.", "r²SCAN+rVV10 can choose the wrong magnetic order, or give one to a crystal that really has none."], "caution": "The crystal's structure or ground state is in some doubt; see the notes after the results.", "structure": {"cell": {"a": 7.021, "b": 12.296, "c": 8.085, "beta": 107.05}, "sites": [["Tl", "2a", 0, 0, 0], ["Tl", "4g", 0, 0.3271, 0], ["U", "4h", 0, 0.165, 0.5], ["V", "2d", 0, 0.5, 0.5], ["Se", "4i", 0.2542, 0, 0.7079], ["Se", "8j", 0.2252, 0.342, 0.7004]], "relaxed_in": "r²SCAN+rVV10", "starting_structure": "a calculated one from the Alexandria database"}, "values": {"filled_shells": {"Tl 6s": {"electrons_per_atom": 1.9, "centre_eV": -5.57, "lower_mark_eV": -7.1, "upper_mark_eV": -2.2}, "Tl 6p": {"electrons_per_atom": 0.9, "centre_eV": null, "lower_mark_eV": null, "upper_mark_eV": -2.4}, "U 6d": {"electrons_per_atom": 2.2, "centre_eV": null, "lower_mark_eV": null, "upper_mark_eV": -1.9}, "U 5f": {"electrons_per_atom": 3.0, "centre_eV": -0.74, "lower_mark_eV": -2.7, "upper_mark_eV": -0.2}, "V 3d": {"electrons_per_atom": 3.7, "centre_eV": -1.5, "lower_mark_eV": -3.6, "upper_mark_eV": -0.6}, "Se 4p": {"electrons_per_atom": 4.5, "centre_eV": -3.3, "lower_mark_eV": -5.1, "upper_mark_eV": -2.1}}, "shares_within_0.3_eV_of_the_valence_band_top_percent": {"U 5f": 73, "V 3d": 9, "U 6d": 7, "Se 4p": 7, "Tl 6p": 1, "the rest": 2}, "shares_within_0.3_eV_of_the_conduction_band_bottom_percent": {"U 5f": 65, "Se 4p": 15, "V 3d": 8, "U 6d": 5, "Tl 6p": 5, "the rest": 2}, "shares_of_the_highest_filled_state_percent": {"U 5f": 65, "U 6d": 13, "Se 4p": 8, "V 3d": 8, "Tl 6p": 3, "Tl 6s": 1, "the rest": 2}, "shares_of_the_lowest_empty_state_percent": {"U 5f": 80, "Se 4p": 14, "Tl 6p": 4, "U 6d": 1, "the rest": 1}, "other_spins_edge_below_the_valence_band_top_eV": 0.99, "other_spins_edge_above_the_conduction_band_bottom_eV": 0.49, "top_and_bottom_have_opposite_spins": false}, "ground_state": {"method": "r²SCAN+rVV10", "program": "our DFT code", "energy_above_hull_meV_per_atom": 23, "magnetic_order": "ferromagnetic", "kind_of_order_is_decided_in_this_method": false}, "notes_on_the_results": {"notes": ["Part of Tl 6p lies far down, among the s bands, which pull its lower mark down to −13.4 eV, and can pull its centre too, which comes out at −5.35 eV, so neither is given as a value.", "Part of U 6d lies far down, among the s bands, which pull its lower mark down to −13.4 eV, and can pull its centre too, which comes out at −4.77 eV, so neither is given as a value.", "The remaining notes are on the crystal's structure and ground state.", "A distortion to a lower symmetry strains the crystal by up to 1.0% and shifts atoms by up to 0.02 Å, which is averaged out in the structure that is given."]}, "run_times": {"this_property": ["Our DFT code, r²SCAN+rVV10 single point with density of states, with its SCF unconverged (24 atoms, 48 k-points, 280-point k-mesh for the density of states, spin-polarised): 4.9 min on 16 vCPUs (AMD EPYC).", "Our DFT code, r²SCAN+rVV10 single point with density of states (24 atoms, 48 k-points, 280-point k-mesh for the density of states, spin-polarised): 32 min on 32 vCPUs (Intel Xeon).", "Together these used 18 vCPU-hours."]}}